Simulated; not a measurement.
{"material": "amorphous SiO₂/largely crystalline HfO₂ with an oxide layer of 75% Nb and 25% Al", "family": "dipole layers between amorphous silica and largely crystalline hafnia", "design": {"dopant": "Nb", "codopant": "Al", "share": 25}, "added_cations_1e14_per_cm2": {"Al": 1.81, "Nb": 5.44}, "method": "Learned potentials made this structure. NEP89 quenched the two films, and PET-MAD relaxed them, and then, with every mass set to 25 u, melted the middle of the stack at 5000 K, held it at 3200 K for 4.5 ps, cooled it to 1400 K in 9 ps and then to 100 K, and relaxed it. r²SCAN at 500 eV (PAW, Γ point, dipole correction) then relaxed it for up to 12 steps, towards 0.12 eV/Å. Atoms tagged 0 stayed where the potentials put them, and those tagged 2 moved as one body. The undoped stacks' and crystalline oxides' values were calculated beforehand in the DFT code, with the same PAW files. A threshold shift is the vacuum step of a blank, which is the same stack with a layer of HfO₂, less this stack's.", "check_against_measurements": "This method missed its check: for six elements, differences between mean shifts were 0.32 V off, where 0.25 was allowed and predicting no change gives 0.44. That supports a large change's direction, and not its size. The other quantities are unchecked. Measured with Al alone, in other stacks: +40 mV for each 10¹⁴/cm² (Suarez-Segovia et al., IEEE Electron Device Letters), and +0.12 V for 0.56 nm of its oxide (Zheng et al., IEEE Transactions on Electron Devices, 2022). No measured shift was compared for Nb.", "limits": "There is no silicon channel, gate metal or fixed charge, and the layer was put at the interface by hand. The potentials have no explicit long-range electrostatics. PET-MAD's energies favour large dipoles more than r²SCAN's do, so it probably exaggerates differences between layers. The slab's free faces can set its gap. The melt's height is fixed by an assumed volume for each oxide, which the added thickness mostly repeats.", "note": "This is one small glass. Its step scatters from glass to glass by 0.6 to 1.2 V, depending on the layer, so only the mean of many is a prediction. A state's shares are as the DFT code divides it among the atoms, and another division would give other shares.", "zero_of_the_shifts": "The blank only adds HfO₂ to HfO₂, which should shift nothing, yet its vacuum step lies 0.26 ± 0.05 V from that of the stack with no layer, for an unknown cause. So the zero of these shifts is unsure by about that much, and those from the blank were mostly more negative than the measured ones. This layer's mean shift is negative from the blank and positive from the stack with no layer, so the calculation doesn't show which way it moves a threshold.", "threshold_shift_of_all_cells_V": {"mean": -0.023, "standard_error": 0.067, "cells": 127, "mean_from_the_stack_with_no_layer": 0.238}, "r2SCAN": {"vacuum_step_hafnia_less_silica_eV": -1.647, "slab_gap_eV": 3.022, "highest_filled_state_shares": {"O": 0.95, "Si": 0.0, "Hf": 0.02, "Nb": 0.02, "Al": 0.0}, "lowest_empty_state_shares": {"O": 0.32, "Si": 0.01, "Hf": 0.02, "Nb": 0.64, "Al": 0.0}, "threshold_shift_V": 0.264, "largest_force_left_eV_per_angstrom": 0.111, "dopants": {"Al": {"effective_coordination_number": 3.95, "oxygen_bond_angstrom": 1.746, "share_of_its_oxygens_on_Si": 0.5, "share_of_its_oxygens_on_Hf": 0.12}, "Nb": {"effective_coordination_number": 4.46, "oxygen_bond_angstrom": 1.901, "share_of_its_oxygens_on_Si": 0.24, "share_of_its_oxygens_on_Hf": 0.52}}, "Si_O_Si_bridges": 43, "oxygens_on_one_Si": 10, "O_O_bonds": 0}, "structure_from_the_learned_potentials": {"cell_angstrom": [10.5, 10.5, 30.0], "elements": "O O O O O O O O Si O Si O O O Si O Si O O Si O Si O O Si Si Si O O O Si O O O Si O Si O O O Si O O O O O O O O Si Si Si Si O Si O O O O Si O O Si O Si O Si O O O Si Si Hf O O Hf Hf O O O O Hf O O O O O Hf O Hf O O O O Hf O O Hf O Hf O Hf O O O O O O Hf O O O O Hf Hf Hf O Hf O O Hf O O O Hf O Hf O O O Hf Hf O O Hf O Hf O O O Hf O Hf O Nb O O O O Nb O O O Nb O O O Al O O Nb Al Nb O O O Nb O O O", "tags": "00101010110110110010100000011110010101010110100010100010111100111010101121212222121221211112112121121212221122221211212211212212212211211112121111111111111111111111111111", "positions_angstrom": [[5.346, 7.885, 5.792], [6.791, 5.822, 6.192], [6.905, 10.367, 10.716], [0.037, 2.566, 7.008], [5.237, 6.63, 12.102], [3.437, 4.273, 8.426], [10.214, 6.323, 12.495], [1.665, 0.792, 6.039], [4.331, 0.698, 14.086], [7.246, 2.24, 10.275], [1.586, 2.216, 6.802], [6.923, 4.667, 9.859], [1.417, 9.757, 10.478], [2.336, 8.826, 7.538], [7.852, 0.814, 9.806], [1.91, 3.382, 10.372], [7.77, 0.373, 6.64], [4.191, 5.452, 6.168], [0.482, 3.923, 12.376], [1.474, 7.513, 8.014], [4.565, 2.786, 9.908], [8.383, 5.905, 6.462], [7.542, 0.557, 8.236], [5.347, 9.317, 7.988], [9.937, 8.491, 6.252], [5.214, 8.133, 9.102], [2.143, 9.734, 6.177], [8.497, 4.037, 12.697], [4.964, 0.536, 12.587], [3.89, 8.562, 9.95], [0.025, 10.257, 11.181], [5.153, 6.782, 8.187], [8.458, 3.424, 8.327], [2.891, 5.16, 12.245], [2.932, 2.97, 9.241], [2.734, 0.5, 13.935], [5.375, 6.476, 6.59], [6.429, 8.94, 12.731], [8.534, 5.994, 8.087], [2.539, 7.915, 12.084], [9.028, 3.075, 6.829], [6.944, 0.974, 17.011], [7.911, 7.037, 12.177], [8.937, 9.77, 6.341], [9.567, 4.93, 10.381], [9.098, 7.178, 5.715], [3.725, 9.862, 5.736], [1.899, 6.135, 7.234], [9.435, 0.558, 10.216], [8.52, 4.809, 9.197], [6.428, 10.461, 12.244], [2.922, 4.879, 6.996], [5.168, 9.394, 6.359], [10.449, 7.977, 7.706], [9.333, 7.683, 12.64], [0.84, 8.941, 5.472], [6.414, 7.908, 10.16], [0.48, 0.738, 12.411], [9.731, 8.93, 11.687], [2.037, 3.888, 11.931], [6.382, 10.398, 5.926], [2.355, 1.893, 8.188], [2.39, 8.412, 10.581], [2.544, 2.566, 12.692], [6.052, 3.356, 10.396], [8.192, 1.866, 6.132], [1.579, 1.459, 13.364], [2.261, 3.598, 6.204], [1.669, 7.307, 9.596], [8.988, 4.465, 5.977], [9.759, 4.859, 11.999], [6.438, 7.595, 11.77], [3.876, 2.405, 24.102], [3.418, 4.461, 15.716], [2.587, 4.158, 24.472], [7.955, 5.941, 20.37], [1.21, 4.157, 23.002], [0.088, 9.407, 22.706], [7.868, 5.9, 22.512], [7.862, 9.402, 22.511], [6.344, 5.824, 18.967], [3.872, 9.405, 24.103], [6.702, 7.673, 20.766], [5.341, 5.906, 22.705], [5.027, 7.655, 24.524], [4.204, 9.555, 18.764], [2.614, 9.405, 22.52], [5.375, 0.651, 19.284], [1.479, 7.575, 20.841], [0.053, 4.226, 19.083], [4.032, 4.158, 20.754], [7.832, 7.654, 24.464], [6.7, 0.681, 20.872], [1.351, 5.89, 18.833], [1.21, 7.658, 23.004], [6.65, 4.186, 20.847], [2.582, 0.655, 24.474], [2.877, 9.316, 20.366], [3.977, 7.499, 20.237], [3.878, 5.905, 24.1], [9.218, 0.852, 20.408], [6.461, 4.157, 22.997], [1.452, 9.323, 18.975], [10.273, 7.658, 24.528], [5.028, 4.156, 24.525], [2.584, 7.658, 24.476], [4.155, 2.384, 18.959], [1.441, 4.156, 20.778], [9.121, 9.405, 24.095], [2.618, 5.909, 22.519], [0.09, 2.407, 22.706], [5.337, 9.407, 22.707], [2.998, 7.406, 17.148], [9.123, 2.406, 24.096], [5.48, 7.846, 18.841], [0.245, 0.438, 19.106], [5.024, 0.656, 24.527], [2.723, 2.345, 20.416], [7.831, 0.658, 24.46], [10.271, 0.656, 24.524], [0.061, 7.651, 19.155], [5.502, 7.879, 16.843], [7.834, 4.158, 24.473], [6.574, 2.504, 19.049], [6.454, 0.657, 22.995], [7.865, 2.414, 22.512], [8.067, 9.402, 20.407], [0.093, 5.908, 22.711], [10.275, 4.155, 24.526], [1.472, 0.624, 20.84], [1.208, 0.657, 23.002], [9.122, 5.904, 24.098], [3.044, 1.914, 16.551], [1.217, 2.355, 18.957], [6.457, 7.657, 22.994], [5.645, 3.586, 17.087], [2.761, 5.856, 20.362], [8.934, 2.926, 18.283], [4.994, 2.142, 14.592], [2.616, 2.403, 22.52], [2.348, 5.564, 16.852], [5.338, 2.407, 22.707], [8.064, 2.485, 20.438], [9.218, 4.114, 20.64], [7.154, 2.908, 13.348], [9.592, 8.194, 14.159], [7.43, 1.087, 13.008], [3.789, 5.192, 18.539], [0.804, 2.112, 14.657], [5.247, 4.136, 19.252], [9.189, 7.626, 20.677], [0.242, 0.822, 17.097], [7.557, 3.179, 15.186], [1.244, 2.234, 16.49], [2.021, 9.003, 15.398], [9.43, 9.379, 18.928], [3.945, 7.154, 14.406], [3.612, 6.667, 12.708], [6.678, 9.48, 18.961], [4.712, 10.027, 15.136], [0.547, 7.925, 15.426], [4.334, 3.046, 15.971], [4.0, 8.328, 15.775], [5.904, 3.498, 12.08], [1.218, 6.232, 15.282], [9.327, 5.895, 18.846], [7.376, 2.645, 17.085], [10.398, 7.821, 17.112], [0.807, 4.026, 17.049], [3.969, 0.609, 20.722]]}, "structure_after_r2SCAN": {"cell_angstrom": [10.5, 10.5, 30.0], "elements": "O O O O O O O O Si O Si O O O Si O Si O O Si O Si O O Si Si Si O O O Si O O O Si O Si O O O Si O O O O O O O O Si Si Si Si O Si O O O O Si O O Si O Si O Si O O O Si Si Hf O O Hf Hf O O O O Hf O O O O O Hf O Hf O O O O Hf O O Hf O Hf O Hf O O O O O O Hf O O O O Hf Hf Hf O Hf O O Hf O O O Hf O Hf O O O Hf Hf O O Hf O Hf O O O Hf O Hf O Nb O O O O Nb O O O Nb O O O Al O O Nb Al Nb O O O Nb O O O", "tags": "00101010110110110010100000011110010101010110100010100010111100111010101121212222121221211112112121121212221122221211212211212212212211211112121111111111111111111111111111", "positions_angstrom": [[5.346, 7.885, 5.792], [6.791, 5.822, 6.192], [6.672, 10.389, 10.659], [0.037, 2.566, 7.008], [5.204, 6.574, 12.129], [3.437, 4.273, 8.426], [10.216, 6.236, 12.492], [1.665, 0.792, 6.039], [3.953, 0.144, 14.02], [7.287, 2.226, 10.327], [1.586, 2.216, 6.802], [6.927, 4.65, 9.867], [1.376, 9.631, 10.508], [2.336, 8.826, 7.538], [7.757, 0.751, 9.815], [1.92, 3.16, 10.428], [7.77, 0.373, 6.64], [4.191, 5.452, 6.168], [0.485, 3.826, 12.391], [1.474, 7.513, 8.014], [4.588, 2.775, 9.879], [8.383, 5.905, 6.462], [7.542, 0.557, 8.236], [5.347, 9.317, 7.988], [9.937, 8.491, 6.252], [5.214, 8.133, 9.102], [2.143, 9.734, 6.177], [8.534, 3.982, 12.728], [4.756, 0.166, 12.59], [3.881, 8.535, 9.954], [-0.085, 10.082, 11.096], [5.153, 6.782, 8.187], [8.458, 3.424, 8.327], [2.994, 4.828, 12.206], [2.932, 2.97, 9.241], [2.357, -0.027, 13.739], [5.375, 6.476, 6.59], [6.562, 8.835, 12.675], [8.534, 5.994, 8.087], [2.54, 7.695, 12.043], [9.028, 3.075, 6.829], [6.583, 0.528, 16.578], [7.872, 6.821, 12.082], [8.937, 9.77, 6.341], [9.584, 4.859, 10.374], [9.098, 7.178, 5.715], [3.725, 9.862, 5.736], [1.899, 6.135, 7.234], [9.314, 0.36, 10.152], [8.52, 4.809, 9.197], [6.289, 10.342, 12.224], [2.922, 4.879, 6.996], [5.168, 9.394, 6.359], [10.449, 7.977, 7.706], [9.248, 7.535, 12.567], [0.84, 8.941, 5.472], [6.406, 7.864, 10.154], [0.216, 0.628, 12.292], [9.658, 8.737, 11.584], [2.029, 3.615, 11.997], [6.382, 10.398, 5.926], [2.355, 1.893, 8.188], [2.388, 8.311, 10.586], [2.353, 2.272, 12.826], [6.061, 3.331, 10.382], [8.192, 1.866, 6.132], [1.321, 1.138, 13.345], [2.261, 3.598, 6.204], [1.674, 7.236, 9.577], [8.988, 4.465, 5.977], [9.787, 4.771, 11.988], [6.428, 7.485, 11.745], [2.916, 1.743, 24.036], [2.525, 3.709, 15.757], [1.627, 3.496, 24.406], [7.057, 5.311, 20.291], [0.25, 3.495, 22.936], [-0.872, 8.746, 22.639], [6.908, 5.238, 22.445], [6.902, 8.74, 22.445], [5.453, 5.149, 18.898], [2.912, 8.743, 24.036], [5.76, 7.027, 20.668], [4.381, 5.244, 22.638], [4.067, 6.993, 24.457], [3.323, 8.916, 18.742], [1.654, 8.744, 22.453], [4.474, -0.01, 19.305], [0.54, 6.936, 20.794], [-0.797, 3.633, 18.99], [3.138, 3.49, 20.751], [6.872, 6.992, 24.397], [5.802, 0.038, 20.846], [0.529, 5.325, 18.752], [0.25, 6.996, 22.938], [5.725, 3.483, 20.768], [1.622, -0.006, 24.407], [1.972, 8.649, 20.318], [3.045, 6.831, 20.183], [2.918, 5.243, 24.034], [8.321, 0.219, 20.278], [5.501, 3.495, 22.931], [0.59, 8.692, 18.904], [9.313, 6.996, 24.461], [4.068, 3.494, 24.458], [1.624, 6.996, 24.409], [3.34, 1.72, 18.986], [0.516, 3.515, 20.705], [8.161, 8.743, 24.028], [1.658, 5.247, 22.452], [-0.87, 1.746, 22.64], [4.377, 8.746, 22.641], [2.816, 6.635, 17.262], [8.163, 1.744, 24.029], [4.548, 7.18, 18.708], [-0.625, -0.201, 18.984], [4.064, -0.005, 24.46], [1.838, 1.703, 20.376], [6.871, -0.004, 24.394], [9.311, -0.006, 24.458], [-0.82, 7.019, 19.117], [5.104, 7.432, 16.79], [6.874, 3.497, 24.406], [5.798, 1.754, 18.899], [5.494, -0.005, 22.928], [6.905, 1.752, 22.445], [7.156, 8.767, 20.323], [-0.867, 5.246, 22.645], [9.315, 3.493, 24.46], [0.534, -0.014, 20.764], [0.248, -0.005, 22.936], [8.162, 5.242, 24.031], [2.366, 1.201, 16.668], [0.417, 1.721, 18.863], [5.497, 6.995, 22.928], [4.846, 2.996, 17.09], [1.889, 5.184, 20.33], [8.168, 2.377, 18.182], [4.372, 1.511, 14.764], [1.656, 1.741, 22.454], [1.657, 5.002, 16.857], [4.378, 1.746, 22.64], [7.195, 1.84, 20.377], [8.303, 3.5, 20.551], [7.157, 2.841, 13.257], [9.374, 8.066, 14.092], [7.242, 0.985, 12.984], [2.88, 4.411, 18.549], [0.453, 1.633, 14.642], [4.404, 3.437, 19.209], [8.253, 6.984, 20.616], [-0.474, 0.226, 16.977], [7.005, 3.012, 15.101], [0.607, 1.662, 16.527], [1.687, 8.499, 15.698], [8.559, 8.731, 18.861], [3.605, 6.542, 14.401], [3.561, 6.399, 12.634], [5.784, 8.881, 18.898], [4.302, 9.348, 14.926], [0.099, 7.578, 15.5], [3.569, 2.382, 16.007], [3.605, 7.751, 15.731], [5.863, 3.446, 12.076], [0.736, 5.889, 15.272], [8.469, 5.289, 18.774], [6.67, 2.186, 16.937], [9.745, 7.271, 17.062], [0.065, 3.464, 17.017], [3.043, -0.053, 20.716]]}, "run_times": ["melt and quench of 2 cells with the learned potential PET-MAD, 64 runs (170 atoms): 2,141 to 6,332 s each on 4 vCPUs (AMD EPYC, Intel Xeon).", "r²SCAN relaxation, 128 runs (170 atoms): 119 to 1,205 s each on 16 vCPUs (AMD EPYC, Intel Xeon).", "HSE06 single point, 4 runs (170 atoms): 407 to 812 s each on 16 vCPUs (AMD EPYC)."]}